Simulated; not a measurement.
{"film": "amorphous Ga–Zn oxide (Ga:Zn = 1:1)", "defect": "an oxygen vacancy", "method": "Plane-wave PAW DFT in VASP 6.6.1, with the potentials In_d, Ga_d_GW, Zn, O and H, at 450 eV, in a periodic amorphous cell of about 72 metal atoms, made self-consistent at the one k-point (¼, ¼, ¼). Each run begins with a rough one in PBEsol, which in a charged cell gives a BRMIX warning, as it starts from neutral atoms. Every run is a single point at a structure that r²SCAN relaxed in our DFT code, in a cell that a learned potential had quenched. A defect's structure is a minimum from a search about one site. It needn't be the lowest there, nor its charge the stable one. The cell has one defect for about 100 O, and a uniform background cancels any charge. Its O are matched to the perfect film's by the least movement, which also names any vacant site, and a distance from the defect is from the nearest of that site and its H. r²SCAN and LAK are meta-GGAs, and HSE06 is a screened hybrid. A quadrupole coupling, as NMR sees it, is C_Q = eQV_zz/h, where V_zz is the largest principal value in size of the electric field gradient at the nucleus, with the atoms at rest and no spin. η is that tensor's asymmetry, from 0 to 1, and near 1 the sign of C_Q means little. Q is 2.85783 for ²H, −25.58 for ¹⁷O, 772 for ¹¹⁵In, 107 for ⁷¹Ga and 122 for ⁶⁷Zn, in mb (Pyykkö, Mol. Phys. 116, 1328, 2018), the last good to 8%. The cores are frozen, so their polarisation is left out. The atoms described are any H, any hydroxyl's O, the nearest metal to any H on metal and, where electrons are trapped, the nearby metal or pair of metals whose spheres gain most s electrons in r²SCAN. Beside an H, those must also match the metals that hold the electrons in our DFT code. If that leaves no O or no metal, the most changed one is added, which is that within 4 Å whose 1s level the defect moves most, up or down. In, Ga and Zn count as bonded to O within 2.65, 2.35 and 2.5 Å, and to H within 2.45, 2.2 and 2.25, and H to O within 1.3.", "film's_making": "The film is modelled by 8 cubic, periodic and stoichiometric cells of 162 atoms, with no surface and no hydrogen of their own. A learned potential cooled each from a melt, at 10 K/ps from 1,900 to 700 K, at no pressure. r²SCAN relaxed the cells to zero pressure, though a cube keeps a shear stress of about 1 GPa, and aged them: it put a vacancy (neutral, and +2) or a proton at each O, or a hydride beside each metal atom, relaxed, undid that and relaxed again, and kept any form that was over 0.04 eV lower with no O–O or metal–metal bond. A wider search can still find lower ones. A sputtered or ALD film isn't made so, and its structure may differ.", "known_errors": "Against PySCF's r²SCAN with all electrons in 11 small molecules, the gradients at In, Ga and Zn were on average 10 to 12% too small with the usual potentials, and 2 to 4% with semicore ones, which free the next s and p shells. With either they were about 4% too small at O, and 3% too large at H. In four cells of amorphous InGaZnO₄, semicore potentials raised In's by 10%, Ga's by 9% and Zn's by 4%. No value here is corrected for that. In five defects' cells with the usual potentials, a cutoff of 600 eV or four k-points moved an element's in r²SCAN by under 1% on average. No larger cell was tried, and no second code has repeated a film.", "lab_check": "Against seven measured couplings of Zn, Ga and O in crystalline oxides and hydroxides, r²SCAN's median miss was 20%, which misses our bar of 15%, LAK's 20% and HSE06's 18%. r²SCAN's were 20 to 26% too small at three Ga, 43% at the one Zn, and up to 17% too large at three O. With semicore potentials, which we tried afterwards, its median miss was 18%. We found none at In or H, or in a film.", "series": "Quadrupole couplings: oxygen vacancies in amorphous Ga–Zn oxide (Ga:Zn = 1:1)", "cell": {"name": "cell 2, site 115", "atoms_with_no_defect": "Ga36 Zn36 O90", "side_Å": 12.53, "film's_density_g/cm³": 5.17}, "charge": "0", "metals_about_the_vacant_site_in_the_perfect_film": "Ga2Zn", "atoms_within_4_Å_of_the_defect_or_described_below,_by_their_numbers_in_this_cell,_xyz_in_Å": "the vacant site: 0.00 0.00 0.00; Ga 17: 0.88 0.39 0.98; Zn 49: -1.14 -0.96 1.07; O 152: 1.57 0.70 -0.68; Ga 32: 0.43 0.25 -2.08; O 103: -1.30 -0.24 -2.28; O 121: 2.13 -0.87 1.83; O 90: 0.96 2.09 1.86; O 156: -2.57 -1.76 -0.06; O 87: 1.35 -1.24 -2.66; O 149: -0.44 -2.86 1.46; Ga 30: 1.43 -2.61 1.37; Zn 41: -0.67 1.52 2.84; O 119: -2.16 -0.39 2.70; O 97: 0.74 1.81 -2.92; Zn 43: -2.06 -1.97 -2.07; O 145: 1.85 -3.05 -0.34; Zn 52: 2.25 2.36 -1.50; Zn 40: -2.54 1.23 -2.38; Ga 26: 2.64 -2.08 -1.68", "nuclei": [{"nucleus": "¹⁷O of atom 119", "is": "the most changed O within 4 Å", "neighbours_(and_how_many_O_each_metal_has)": "Ga at 1.85 Å (4 O), Ga at 1.87 Å (4 O), Zn at 2.00 Å (3 O), Zn at 2.43 Å (4 O)", "from_the_defect_Å": 3.48, "in_the_perfect_film": "Ga at 1.91 Å (4 O), Ga at 1.92 Å (4 O), Zn at 1.98 Å (4 O), Zn at 2.25 Å (4 O)", "moved_from_there_Å": 0.28, "in_the_perfect_film_in_r²SCAN": {"C_Q_MHz": 2.39, "η": 0.46}, "C_Q_MHz": {"r²SCAN": 3.39, "LAK": 3.18, "HSE06": 3.53}, "η": {"r²SCAN": 0.87, "LAK": 0.89, "HSE06": 0.9}}, {"nucleus": "⁷¹Ga of atom 17", "is": "a metal with a share of the trapped electrons", "neighbours": "O at 1.82, 1.92 and 1.96 Å; nearest metal Zn at 2.43 Å", "from_the_defect_Å": 1.38, "in_the_perfect_film": "O at 1.77, 1.85, 1.86 and 1.90 Å; nearest metal Ga at 3.07 Å", "moved_from_there_Å": 0.73, "s_electrons_gained_in_r²SCAN": 0.1, "in_the_perfect_film_in_r²SCAN": {"C_Q_MHz": -16.7, "η": 0.32}, "C_Q_MHz": {"r²SCAN": -22.8, "LAK": -23.7, "HSE06": -24.0}, "η": {"r²SCAN": 0.51, "LAK": 0.5, "HSE06": 0.49}}, {"nucleus": "⁶⁷Zn of atom 49", "is": "a metal with a share of the trapped electrons", "neighbours": "O at 1.99, 2.00 and 2.06 Å; nearest metal Ga at 2.43 Å", "from_the_defect_Å": 1.84, "in_the_perfect_film": "O at 1.93, 1.94, 1.97 and 1.98 Å; nearest metal Zn at 2.92 Å", "moved_from_there_Å": 0.23, "s_electrons_gained_in_r²SCAN": 0.08, "in_the_perfect_film_in_r²SCAN": {"C_Q_MHz": -6.9, "η": 0.79}, "C_Q_MHz": {"r²SCAN": -18.8, "LAK": -19.6, "HSE06": -20.3}, "η": {"r²SCAN": 0.61, "LAK": 0.59, "HSE06": 0.57}}], "other_atoms_within_4_Å": {"columns": "the atom (and its neighbours), its distance from the defect in Å, C_Q in MHz in the perfect film in r²SCAN, the same here in r²SCAN, LAK and HSE06, and η here in r²SCAN", "rows": ["O 152 (Ga2Zn, was GaZn2) 1.85 -4.41 4.00 3.72 4.17 0.07", "Ga 32 (4 O) 2.14 -6.6 21.8 21.9 22.6 0.51", "O 103 (GaZn2) 2.64 3.67 4.61 4.30 4.76 0.66", "O 121 (Ga3) 2.94 6.07 5.85 5.48 6.07 0.62", "O 90 (Ga2Zn2, was Ga2Zn) 2.96 4.65 -3.59 -3.37 -3.72 0.66", "O 156 (GaZn3) 3.11 3.08 -3.52 -3.38 -3.66 0.88", "O 87 (Ga3) 3.23 6.10 5.51 5.09 5.76 0.53", "O 149 (GaZn3) 3.24 3.63 -3.47 -3.29 -3.62 0.72", "Ga 30 (4 O) 3.28 -16.3 -16.2 -16.2 -16.7 0.62", "Zn 41 (4 O) 3.29 29.7 31.2 31.7 31.5 0.34", "O 97 (Ga2Zn) 3.52 6.10 5.02 4.67 5.20 0.70", "Zn 43 (4 O) 3.53 -23.9 -24.1 -24.2 -25.3 0.67", "O 145 (Ga2Zn) 3.58 6.07 5.91 5.55 6.09 0.36", "Zn 52 (4 O) 3.59 -13.8 24.9 25.5 25.5 0.54", "Zn 40 (4 O) 3.69 -21.0 23.4 23.9 23.9 0.73", "Ga 26 (4 O) 3.76 14.1 14.2 14.2 14.7 0.40"]}, "run_times": ["r²SCAN ground state, with core levels and field gradients, in VASP, 2 runs (161 to 162 atoms): 400 to 481 s each on 16 vCPUs (AMD EPYC, Intel Xeon).", "LAK ground state, with core levels and field gradients, in VASP (161 atoms): 653 s on 16 vCPUs (AMD EPYC).", "HSE06 ground state, with core levels and field gradients, in VASP (161 atoms): 3,124 s on 16 vCPUs (AMD EPYC)."]}